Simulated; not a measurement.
{"formula": "Ag2NpO2(PO4)2", "space_group": "C2/m", "property": "effective masses", "method": {"name": "r²SCAN without spin–orbit coupling or phonons, as the bare bands' conductivity masses, averaged over each edge's carriers at 300 K", "program": "The DFT code and BoltzTraP2 26.3.1"}, "notes": ["A carrier's mass is the harmonic mean over directions.", "The distance to the next band is the least at one k-point, among the states within 0.1 eV of the edge.", "A density-of-states mass is that of one band with both spins which would hold as many carriers.", "The moments are held in their order, which a real crystal may have lost at 300 K. Another order, even of nearly the same energy, can halve or double a heavy mass.", "Values are capped at 50 mₑ. A heavier mass is only rough, and the interpolation's noise can make it far too light.", "In reality an actinide's 5f bands are much changed by spin–orbit coupling and by correlation, which are left out, so the figures for any edge that is made of them are only a rough guide.", "Coordinates of k are in the reciprocal axes of the conventional cell.", "The remaining notes are on the crystal's structure and ground state.", "A partly filled 5f shell has several states in r²SCAN, and a calculation can end in one that is up to 0.1 eV per atom above the lowest, with another gap and another ranking of the magnetic orders.", "The ground state's moments on neptunium are the spins alone, without the orbital moments that spin–orbit coupling brings. The real moments on neptunium, and their order, may be quite different, or they may vanish.", "r²SCAN puts the filled 5f levels of neptunium too high and the empty ones too low, so the real gap may be much wider than r²SCAN's, as it was by 1.5 to 2 eV in our tests of three dioxides.", "With spin–orbit coupling a gap in r²SCAN is usually too narrow, so it needn't be nearer the real one than the gap without.", "r²SCAN can choose the wrong magnetic order, or give one to a crystal that really has none."], "caution": "Some of these results are doubtful; see the notes after them.", "values": {"electron_mass_mₑ": 8.1, "electron_masses_by_direction_mₑ": {"along b": 4.8, "at 2° from c": 7.5, "at 2° from the normal to the bc plane": 33}, "electron_density_of_states_mass_mₑ": 8.5, "effective_density_of_conduction_states_at_300_K_per_cm3": 6.3e+20, "conduction_bottom_at": "near k = (1, 0.4, −0.5)", "distance_to_the_next_conduction_band_of_its_spin_eV": 0.0, "distance_to_the_conduction_bottom_of_the_other_spin_eV": 1.41, "hole_mass_mₑ": "over 50", "hole_masses_by_direction_mₑ": {"along c": "over 50", "along b": "over 50", "normal to the bc plane": "over 50"}, "hole_density_of_states_mass_mₑ": 28, "effective_density_of_valence_states_at_300_K_per_cm3": 3.8e+21, "valence_top_at": "Γ", "distance_to_the_next_valence_band_of_its_spin_eV": 0.85, "distance_to_the_valence_top_of_the_other_spin_eV": 0.14}, "structure": {"cell": {"a": 14.153, "b": 6.015, "c": 5.067, "beta": 100.51}, "sites": [["Ag", "4e", 0.25, 0.25, 0], ["Np", "2c", 0, 0, 0.5], ["P", "4i", 0.3598, 0, 0.5681], ["O", "4i", 0.08, 0, 0.8115], ["O", "4i", 0.2687, 0, 0.7035], ["O", "4i", 0.3238, 0, 0.2576], ["O", "8j", 0.0844, 0.2871, 0.3552]], "relaxed_in": "r²SCAN", "starting_structure": "a guess, made by putting other elements into another crystal's structure, and relaxing or resizing it with learned potentials"}, "ground_state": {"method": "r²SCAN", "program": "dft", "energy_above_hull_meV_per_atom": 0, "magnetic_order": "ferrimagnetic", "kind_of_order_is_decided_in_this_method": false}, "notes_on_the_results": {"notes": ["Holes, whose edge lies at Γ: 710 mₑ along c, 5400 along b and 11000 normal to the bc plane, with a harmonic mean of 1800. Their density-of-states mass, that of one band with both spins which would hold as many carriers as all their valleys do, is 28.4 mₑ. At the edge's own wavevector, the next band of its spin lies 0.89 eV lower. Among the states within 0.1 eV of the edge, that vertical distance falls to about 0.85 eV. The other spin's edge lies about 0.14 eV lower.", "HSE06 puts the valence top at zone-boundary point k = (1, 0, 0), so the holes' masses may differ from these.", "The gap of these bands, 0.36 eV, is well under HSE06's, 1.80, so their edges may be other states than the real ones, or have other shapes.", "The remaining notes are on the crystal's structure and ground state.", "The crystal's relaxation moved far from the starting structure.", "The magnetic order is undecided, since the lowest states are too close to rank with confidence.", "The gap depends on the order: in r²SCAN and on the same k-points, another state, with opposed spins and no net moment, has a gap that is 0.09 eV wider."], "on_the_method": {"known_error": "We have no test on magnets or on bands as narrow as its electrons' and holes', whose masses depend strongly on the functional, and whose real carriers often hop as small polarons."}}, "run_times": {"this_property": ["r²SCAN single point with band energies, 6 runs (15 atoms, 240 k-points, spin-polarised): from 25 s (bands at 1 k-point) to 88 s (bands at 320 k-points) on 16 vCPUs, summing to 6.1 min.", "BoltzTraP2, band interpolation and Boltzmann transport (15 atoms, 5 bands, 591 irreducible k-points): 8 s on 4 vCPUs (Intel Xeon).", "Together these used 98 vCPU-minutes."]}}